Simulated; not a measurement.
{"formula": "CoSbTe3", "space_group": "Pnma", "property": "electric field gradients and quadrupole couplings", "method": {"name": "r²SCAN+rVV10", "program": "dft", "known_error": "In our tests on 74 crystals, 83 quadrupole couplings of various elements lay typically 10% from the measured ones, and within 25% four times in five, though small ones can be far off."}, "notes": ["The gradients are for atoms at rest. Vzz is the tensor's principal value of largest size. A coupling is the size of eQVzz/h, for the isotope's tabulated quadrupole moment Q (Stone, IAEA, INDC(NDS)-0833, 2021). A site's number counts its element's sites in the structure's order.", "Spin–orbit coupling is left out, which can move the gradients at and beside Sb and Te. In our tests it moved some heavy elements' by next to nothing, and Bi's in Bi₂Se₃ by over half."], "caution": "Some of these results are doubtful; see the notes after them.", "structure": {"cell": {"a": 9.51, "b": 3.958, "c": 13.944}, "sites": [["Co", "4c", 0.1623, 0.25, 0.0448], ["Sb", "4c", 0.0084, 0.25, 0.6633], ["Te", "4c", 0.1808, 0.25, 0.4869], ["Te", "4c", 0.2842, 0.25, 0.2088], ["Te", "4c", 0.4956, 0.25, 0.5978]], "relaxed_in": "r²SCAN+rVV10", "starting_structure": "a guess, made by putting other elements into a known structure and scaling its cell"}, "values": {"sites": {"Co": {"Vzz_1e21_V_per_m2": -2.02, "asymmetry": 0.6, "isotope": "59Co", "quadrupole_coupling_size_MHz": 20.5, "highest_NQR_line_MHz": 4.23}, "Sb": {"Vzz_1e21_V_per_m2": -14.9, "asymmetry": 0.42, "Vzz_axis": "at 58° to its shortest bond (to Te)", "isotope": "121Sb", "quadrupole_coupling_size_MHz": 196, "highest_NQR_line_MHz": 56.9}, "Te1": {"Vzz_1e21_V_per_m2": 14.7, "asymmetry": 0.6}, "Te2": {"Vzz_1e21_V_per_m2": -27.7, "asymmetry": 0.24}, "Te3": {"Vzz_1e21_V_per_m2": -4.92, "asymmetry": 0.67}}}, "ground_state": {"method": "r²SCAN+rVV10", "program": "dft", "energy_above_hull_meV_per_atom": 67, "magnetic_order": "none"}, "notes_on_the_results": {"notes": ["By Löwdin's projections, Sb's p orbital along the axis of Vzz holds 1.05 electrons, and the two across it 0.91 each on average. These counts move charge from anions to cations, so they compare only between sites with like neighbours, and to about 0.03 electron. In our tests an imbalance of under 0.2 electron followed the gradient poorly.", "At Co, Te1, Te2 and Te3, a coarser mesh of k-points may change the gradient by up to a quarter, or by 0.04 × 10²¹ V/m² where it is small.", "The remaining notes are on the crystal's structure and ground state.", "The ground state's bands, in r²SCAN+rVV10, touch or overlap only slightly, and that functional can close a real gap.", "Spin–orbit coupling takes the ground state's density of states at the Fermi level from 0.03 to 0.07 per eV per atom."]}, "run_times": {"this_property": ["r²SCAN+rVV10 single point with electric field gradients, 2 runs (20 atoms): 36 s (180 k-points) and 55 s (360 k-points) on 16 vCPUs (AMD EPYC).", "r²SCAN+rVV10 single point (20 atoms, 180 k-points): 47 s on 16 vCPUs (AMD EPYC).", "Together these used 37 vCPU-minutes."]}}